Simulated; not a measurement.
{"formula": "Hf3Ta3FeGa2", "space_group": "P-62m", "property": "altermagnetism and spin splitting", "method": {"name": "r²SCAN", "program": "dft", "known_error": "Its classing of a given order agreed with a second analysis for all 137 antiferromagnets in our tests, so it is as sure as the calculated order and structure."}, "notes": ["The values leave out spin–orbit coupling.", "The remaining notes are on the crystal's structure and ground state.", "r²SCAN puts the magnetic metals Cr, Fe and Co too low in energy beside many of their compounds, so one that has been made can seem unstable, most of all where that element is among its competing phases."], "caution": "The crystal's structure or ground state is in some doubt; see the notes after the results.", "structure": {"cell": {"a": 7.521, "c": 3.256}, "sites": [["Hf", "3f", 0.4022, 0, 0], ["Ta", "3g", 0.7525, 0, 0.5], ["Fe", "1a", 0, 0, 0], ["Ga", "2d", "1/3", "2/3", 0.5]], "relaxed_in": "r²SCAN", "starting_structure": "a calculated one from the Open Quantum Materials Database"}, "values": {"is_altermagnet": false, "largest_spin_moment_within_a_sphere_μB": 0.45}, "ground_state": {"method": "r²SCAN", "program": "dft", "energy_above_hull_meV_per_atom": 55, "magnetic_order": "antiferromagnetic"}, "notes_on_the_results": {"notes": ["In the calculated order, spins are parallel out to 6.51 Å, and opposed in 2/3 of the Fe–Fe pairs at 7.52 Å and in 2/3 at 8.19 Å. The real crystal's pattern can be another.", "It isn't an altermagnet, since a translation takes one spin's atoms to the other's, which makes the two spins' bands the same at every k-point. None of the orders that were searched is one.", "The remaining notes are on the crystal's structure and ground state.", "DFT often gives a metal weak moments that the real one lacks, so this one's may not be real."]}}